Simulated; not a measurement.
{"formula": "Ba4Re2O9(BO3)", "space_group": "Cm", "property": "refractive index and optical absorption", "method": {"name": "r²SCAN by independent particles, moved to HSE06's gap, without excitons, local fields, phonons or spin–orbit coupling", "program": "dft", "known_error": "We have no test on magnets, and in our tests on 54 other crystals with direct gaps over 1.2 eV, it missed the refractive index measured below the gap by 3% on average."}, "notes": ["Spin–orbit coupling, which is left out, may change the gap and this spectrum.", "The onsets share the error of HSE06's gap. In our one test on a magnet of a 4d or 5d metal HSE06's gap was about 2 eV wider than the measured one, and in 44 magnetic insulators of 3d metals it missed by 0.7 eV on average.", "The remaining notes are on the crystal's structure and ground state.", "The magnetic orders were compared without spin–orbit coupling, which is strong on Re, and can change which is lowest.", "r²SCAN can choose the wrong magnetic order, or give one to a crystal that really has none."], "caution": "Some of these results are doubtful; see the notes after them.", "structure": {"cell": {"a": 10.413, "b": 5.721, "c": 9.966, "beta": 112.6}, "sites": [["Ba", "2a", 0, 0, 0], ["Ba", "2a", 0.1837, 0, 0.4861], ["Ba", "2a", 0.428, 0, 0.2567], ["Ba", "2a", 0.6223, 0, 0.7536], ["Re", "2a", 0.7196, 0, 0.1483], ["Re", "2a", 0.8945, 0, 0.6073], ["B", "2a", 0.3802, 0, 0.8341], ["O", "2a", 0.055, 0, 0.7608], ["O", "2a", 0.4675, 0, 0.979], ["O", "2a", 0.7058, 0, 0.5316], ["O", "2a", 0.8987, 0, 0.257], ["O", "4b", 0.1494, 0.2748, 0.2353], ["O", "4b", 0.2234, 0.2765, 0.0196], ["O", "4b", 0.3417, 0.2089, 0.7557], ["O", "4b", 0.4303, 0.2527, 0.5122]], "relaxed_in": "r²SCAN", "starting_structure": "a guess, made by putting other elements into another crystal's structure, and relaxing or resizing it with learned potentials"}, "values": {"refractive_index_at_long_wavelengths": 2.08, "electronic_permittivity": 4.34, "refractive_index_at_589_nm": 2.19, "refractive_index_at_589_nm_by_polarisation": {"along a": 2.09, "at 40° from c": 2.24, "at 32° from b": 2.24}, "birefringence_at_long_wavelengths": 0.069, "birefringence_at_589_nm": 0.148, "abbe_number": null, "onset_of_direct_absorption_at_1_per_μm_eV": 1.71, "onset_above_band_gap_eV": 0.08, "onset_of_direct_absorption_at_10_per_μm_eV": 2.59, "direct_absorption_at_589_nm_per_μm": 1.2, "efficiency_of_an_ideal_solar_cell_0.5_μm_thick_by_direct_absorption_percent": 16.0}, "ground_state": {"method": "r²SCAN", "program": "dft", "energy_above_hull_meV_per_atom": 0, "magnetic_order": "antiferromagnetic"}, "notes_on_the_results": {"notes": ["Every transition is moved up by 1.09 eV, which makes the least direct gap 1.69 eV, as in HSE06. The band gap in HSE06 is 1.63 eV, and without phonons nothing is absorbed between the two.", "The transition across r²SCAN's least direct gap is weak: its Kane energy 2|p|²/m is 0.01 eV, as a mean over polarisations. No transition at that point up to 3.0 eV higher has a mean Kane energy of 1 eV.", "Some polarisation reaches 1 per μm at 1.69 eV, and at 2.21 eV all of them do, a spread of 0.52 eV. The first polarisation lies perpendicular to the ab plane and the last at 6° from a, 84° apart. In between, the strongest absorption falls back to 0.86 per μm, at 1.99 eV.", "Up to 9 eV, the mean ε₂, smoothed by 0.1 eV, has peaks of 0.51 at 2.2 eV, 0.66 at 2.6 eV, 5.5 at 5.9 eV and 3.9 at 6.5 eV.", "Light of 589 nm lies above the direct gap, so the index there is the real part of a complex one, which we haven't tested and which can change fast with the wavelength. The mean index rises by 0.2038 from 656 to 486 nm, for an Abbe number of 5.8, which doesn't count, since the crystal absorbs at or near those wavelengths.", "Sunlight (AM1.5G) offers 24.7 mA/cm² above the band gap of 1.63 eV, of which a film 500 nm thick on a mirror, with no reflection at its front, absorbs 13.3 by direct transitions. With only the radiative loss of a perfect absorber with that gap, a film's efficiency would be 16.0%. That is as uncertain as the absorption near the edge.", "The shift exceeds the gap that it corrects, so the strength of the absorption near the edge is uncertain. Where that absorption is strong, the index is uncertain too, even at long wavelengths. In a magnet one shift for all transitions is crude, and those within an ion's own shell, which colour many such crystals, are missing. If p, d or f levels of Re form a band edge, spin–orbit coupling mixes them, which can brighten a weak or forbidden transition, though not one that parity forbids, and can shrink the spread between polarisations.", "HSE06 can hold up moments and open a false gap in a compound of a 4d or 5d metal that is really a metal, as many ruthenates and molybdates are.", "The remaining notes are on the crystal's structure and ground state.", "Without a U, the gap in r²SCAN of a compound with moments on an open d shell can be several times too narrow."]}, "run_times": {"this_property": ["HSE06 single point with band energies (38 atoms, 18 k-points, bands at 6 k-points, spin-polarised): 2.1 min on 32 vCPUs (AMD EPYC).", "r²SCAN single point with independent-particle optics (38 atoms, 96 k-points, 321 bands, k·p interpolation between the k-points, spin-polarised): 15 min on 16 vCPUs (Intel Xeon).", "r²SCAN single point with independent-particle optics (38 atoms, 96 k-points, 1 k-point for the optics, 109 empty bands, spin-polarised): 8.1 min on 16 vCPUs (Intel Xeon).", "Together these used 7.3 vCPU-hours."]}}